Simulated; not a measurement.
{"guest": "Rh", "face": "C54-TiSi₂(131)", "about": "Rh in place of Ti, from the face inwards. That bears on whether it gathers at the face of a growing film of TiSi2, or is buried in it. The face was cut from the crystal with a = 4.81, b = 8.27, c = 8.54 Å, with Si and Ti outermost.", "method": "Plane-wave PAW DFT in VASP 6.6.1, with its usual datasets at 450 eV. rev-vdW-DF2 made the structures, from the proposals of the learned potential PET-MAD. RPBE, BEEF-vdW and r²SCAN+rVV10 are single points on those, with all lengths scaled to each one's own lattice. The face is an ideal one, in a small cell with no other defect, and energies are electronic unless they say otherwise. The slab is Ti20Si40, 9.8 Å thick with its lowest 18 atoms held, in a cell of 0.74 nm² by 23.3 Å. Its k-mesh is 3×2 shifted for structures and 4×4 shifted for energies, which are extrapolated from a Gaussian smearing of 0.2 eV, and have a dipole correction. The slab's runs have no spin, and each state was tested for a magnet from one start in rev-vdW-DF2. Against rev-vdW-DF2's, lengths are +0.7% in RPBE, -0.1% in BEEF-vdW, -0.4% in r²SCAN+rVV10. The guest is counted from solid Rh, and the atom that it replaces from solid Ti, which needn't be in equilibrium with this compound.", "search": "One Ti atom was replaced in each of 4 of its planes. At each site, PET-MAD relaxed 32 starts up to 1.5 Å off the site, and DFT the lowest one or two that stayed within 2.4 Å of it and left the other atoms on theirs. Any structure in which whole planes of the film had slid was set aside, even if lower, since these values are for the unfaulted film. The guest may be lower between the atoms, on top of the face, or where a neighbour has filled the site, none of which is sought here, and nor is any barrier.", "known_errors": ["Our check against measurements, mostly quoted ones, had only lone atoms in pure metals, with no halogen and only two on a lattice site. It added the interstitials' zero-point energies. For the deepest H's energy against the enthalpy of solution in the bulk, in 14 cases (H), rev-vdW-DF2 was off by a mean 0.11 eV (24% of their mean size), and by 21% in the changes between them, which met our mark. The first figure is 42% in RPBE, 52% in BEEF-vdW and 23% in r²SCAN+rVV10. For the face's state against the deepest, beside the enthalpy of segregation, in 15 cases (C, S, Si and H), rev-vdW-DF2 was off by a mean 0.29 eV (23% of their mean size), and by 56% in the changes between them, which missed our mark. The first figure is 25% in RPBE, 25% in BEEF-vdW and 30% in r²SCAN+rVV10. Those on a lattice site were off by 0.70 eV (50%) and 0.75 eV (79%), against measurements that we had marked beforehand as weak.", "In random samples, the differences between a case's states and tops moved by a mean 0.01 eV (1% of their mean size) and at most 0.10 eV, in 174 cases, with two more k-points each way in rev-vdW-DF2. Lone atoms' formation energies then moved by a mean 0.01 eV (1% of their mean size) and at most 0.14 eV, in 171 cases. The Bader charges' grid wasn't tested.", "Our DFT code, a second code with its own datasets, differed on the energies between states and tops by a mean 0.02 eV (1% of their mean size) and at most 0.14 eV, in 122 cases, and in r²SCAN+rVV10 by a mean 0.02 eV (1% of their mean size) and at most 0.15 eV, in 122 cases. It didn't repeat the formation energies.", "On lattice sites, a larger slab moved those differences in rev-vdW-DF2 by a mean 0.11 eV (13% of their mean size) and at most 0.53 eV, in 18 cases, and the formation energies by a mean 0.09 eV (5% of their mean size) and at most 0.59 eV, in 20 cases.", "Between the atoms, a larger slab moved those differences in rev-vdW-DF2 by a mean 0.08 eV (4% of their mean size) and at most 0.37 eV, in 9 cases, and the formation energies by a mean 0.05 eV (4% of their mean size) and at most 0.20 eV, in 9 cases.", "With three times the starts, on the same potential, 1 of 119 states and 1 of 15 tops were new or over 0.05 eV lower."], "sites": [{"site_under_the_outermost_atoms_Å": 0.0, "the_guest_lies": "in the site", "formation_energy_eV": {"rev-vdW-DF2": -0.88, "RPBE": -0.98, "BEEF-vdW": -0.95, "r²SCAN+rVV10": -0.9, "range": "0.10 eV, 11% of their mean size", "signs": "agree"}, "energy_over_that_at_4.6_Å_eV": {"rev-vdW-DF2": -1.29, "RPBE": -1.26, "BEEF-vdW": -1.27, "r²SCAN+rVV10": -1.31, "range": "0.05 eV, 4% of their mean size", "signs": "agree"}, "in_rev-vdW-DF2": {"move_off_the_site_Å": 0.39, "height_over_the_clean_face's_outermost_atoms_Å": -0.42, "nearest_neighbours_Å": {"Si": [2.44, 2.46, 2.48, 2.5, 2.54, 2.66, 2.82], "Ti": [2.84]}, "bader_charge_e": -0.91, "largest_move_of_a_film_atom_Å": 0.13, "it_and_its_neighbours_Å": "Rh 0.00 0.00 -0.42; Si 1.40 -2.00 -0.51; Si 1.39 0.66 -2.34; Si 0.54 2.41 -0.63; Si -1.54 -1.97 -0.58; Si -1.50 0.69 -2.35; Si 2.63 0.10 -0.01; Si -2.78 0.12 0.03; Ti -0.07 -1.40 -2.89"}}, {"site_under_the_outermost_atoms_Å": 0.6, "the_guest_lies": "in the site", "formation_energy_eV": {"rev-vdW-DF2": -0.3, "RPBE": -0.38, "BEEF-vdW": -0.36, "r²SCAN+rVV10": -0.3, "range": "0.08 eV, 24% of their mean size", "signs": "agree"}, "energy_over_that_at_4.6_Å_eV": {"rev-vdW-DF2": -0.7, "RPBE": -0.66, "BEEF-vdW": -0.69, "r²SCAN+rVV10": -0.71, "range": "0.05 eV, 7% of their mean size", "signs": "agree"}, "in_rev-vdW-DF2": {"move_off_the_site_Å": 0.23, "height_over_the_clean_face's_outermost_atoms_Å": -0.84, "nearest_neighbours_Å": {"Si": [2.45, 2.5, 2.54, 2.57, 2.61, 2.61, 2.67, 2.76]}, "bader_charge_e": -0.88, "largest_move_of_a_film_atom_Å": 0.14, "it_and_its_neighbours_Å": "Rh 0.00 0.00 -0.84; Si 0.62 -1.77 -2.42; Si -0.74 -2.26 -0.06; Si 1.35 1.98 -0.01; Si 1.41 0.61 -2.90; Si -1.44 2.02 -0.01; Si -1.43 0.60 -2.94; Si 2.66 -0.06 -0.59; Si -2.74 -0.07 -0.58"}}, {"site_under_the_outermost_atoms_Å": 2.8, "the_guest_lies": "in the site", "formation_energy_eV": {"rev-vdW-DF2": 0.63, "RPBE": 0.53, "BEEF-vdW": 0.61, "r²SCAN+rVV10": 0.73, "range": "0.20 eV, 32% of their mean size", "signs": "agree"}, "energy_over_that_at_4.6_Å_eV": {"rev-vdW-DF2": 0.23, "RPBE": 0.25, "BEEF-vdW": 0.28, "r²SCAN+rVV10": 0.32, "range": "0.09 eV, 33% of their mean size", "signs": "agree"}, "in_rev-vdW-DF2": {"move_off_the_site_Å": 0.19, "height_over_the_clean_face's_outermost_atoms_Å": -3.0, "nearest_neighbours_Å": {"Si": [2.49, 2.54, 2.55, 2.59, 2.64, 2.73, 2.75, 2.86, 2.86]}, "bader_charge_e": -0.8, "largest_move_of_a_film_atom_Å": 0.37, "it_and_its_neighbours_Å": "Rh 0.00 0.00 -3.00; Si 0.58 -1.75 -4.67; Si 1.37 1.98 -2.19; Si -1.50 1.97 -2.36; Si -0.73 -2.34 -2.16; Si 1.34 0.64 -5.17; Si 2.73 -0.05 -2.90; Si -1.48 0.62 -5.22; Si -2.85 -0.09 -2.83; Si 1.35 -0.66 -0.56"}}, {"site_under_the_outermost_atoms_Å": 4.6, "the_guest_lies": "in the site", "formation_energy_eV": {"rev-vdW-DF2": 0.41, "RPBE": 0.28, "BEEF-vdW": 0.33, "r²SCAN+rVV10": 0.41, "range": "0.13 eV, 36% of their mean size", "signs": "agree"}, "in_rev-vdW-DF2": {"move_off_the_site_Å": 0.02, "height_over_the_clean_face's_outermost_atoms_Å": -4.61, "nearest_neighbours_Å": {"Si": [2.53, 2.53, 2.53, 2.55, 2.78, 2.79, 2.8, 2.84, 2.9, 3.05]}, "bader_charge_e": -0.76, "largest_move_of_a_film_atom_Å": 0.21, "it_and_its_neighbours_Å": "Rh 0.00 0.00 -4.61; Si 1.44 -2.03 -5.09; Si -0.61 1.68 -2.81; Si -1.42 -2.01 -5.21; Si 0.68 2.37 -5.25; Si -2.78 0.05 -4.59; Si -1.41 -0.69 -2.30; Si 2.80 0.04 -4.57; Si 1.43 0.65 -6.97; Si -1.44 0.68 -7.02; Si 1.54 -0.69 -2.06"}}], "run_times": ["rev-vdW-DF2 single points on a crystal at several volumes in VASP, 3 runs (1 to 6 atoms): 361 to 784 s each on 16 vCPUs (AMD EPYC).", "RPBE single points on a crystal at several volumes in VASP, 3 runs (1 to 6 atoms): 28 to 281 s each on 16 vCPUs (AMD EPYC, Intel Xeon).", "BEEF-vdW single points on a crystal at several volumes in VASP, 3 runs (1 to 6 atoms): 242 to 917 s each on 16 vCPUs (AMD EPYC, Intel Xeon).", "r²SCAN+rVV10 single points on a crystal at several volumes in VASP, 3 runs (1 to 6 atoms): 82 to 1,004 s each on 16 vCPUs (AMD EPYC).", "a search with the learned potential PET-MAD, 5 runs (60 atoms): 51 to 72 s each on 16 vCPUs (AMD EPYC, Intel Xeon).", "rev-vdW-DF2 relaxation of a slab in VASP, with the learned potential PET-MAD choosing the steps, 6 runs (60 atoms): 582 to 1,246 s each on 16 vCPUs (AMD EPYC, Intel Xeon).", "rev-vdW-DF2 single point on a slab in VASP, with Bader's charges by critic2, 5 runs (60 atoms): 571 to 795 s each on 16 vCPUs (AMD EPYC, Intel Xeon).", "RPBE, BEEF-vdW and r²SCAN+rVV10 single points on a slab in VASP, 5 runs (60 atoms): 2,307 to 3,454 s each on 16 vCPUs (AMD EPYC, Intel Xeon).", "rev-vdW-DF2 test for spin in VASP, 5 runs (60 atoms): 979 to 1,679 s each on 16 vCPUs (AMD EPYC, Intel Xeon)."]}